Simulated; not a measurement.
{"formula": "Sc2Rh2Ga", "space_group": "Immm", "property": "orbital make-up of the electronic states", "method": {"name": "r²SCAN, with Löwdin's projections of the states", "program": "our DFT code", "known_error": "In our tests on 61 crystals, our DFT code and VASP agreed within 0.05 eV on a centre and 1 point on a share nine times in ten, but another choice of orbitals often changes a share by 10 to 60% of itself, and typically moves a centre by 0.1 eV, or by 0.3 for an early metal's d and 0.7 for a metal's p."}, "notes": ["Our DFT code projects the states on free atoms' orbitals, made orthogonal by Löwdin's method, and our own script averages over energy, so counts and shares are approximate.", "A shell's centre is the mean energy of the middle 80% of its filled states, over all its element's atoms, and its marks are the means around their 10% and 90% points. Its count includes its share of the bonds, so a formally empty shell has one too.", "Energies are from the Fermi level, and states are counted down to −12 eV, or −17 for Sc 3d, Ga 4s and Ga 4p. A shell may have gaps between its marks, so its centre is a mean and needn't be a level. Weight in a distant band can pull a mark far out, and the centre too.", "Densities of states are of both spins, and are converged to about 5%, except beside narrow peaks and in dips. Those at the Fermi level are averaged over about 0.1 eV, so beside a steep edge they take in its tail.", "The rest of the states lies in shells that aren't named, such as most elements' outer s, or in no orbital, as between the atoms. Most metals' empty p shells aren't projected on, so their neighbours' counts and shares take in part of that weight.", "The d shell of Sc is wide enough to take in part of the neighbours' states, so its weight in the filled states and at the Fermi level can be too high."], "structure": {"cell": {"a": 4.068, "b": 5.616, "c": 7.634}, "sites": [["Sc", "4i", 0, 0, 0.2987], ["Rh", "4g", 0, 0.2621, 0], ["Ga", "2b", 0, 0.5, 0.5]], "relaxed_in": "r²SCAN", "starting_structure": "a calculated one from the Alexandria database"}, "values": {"filled_shells": {"Sc 3d": {"electrons_per_atom": 1.7, "centre_eV": -2.34, "lower_mark_eV": -4.6, "upper_mark_eV": -0.4}, "Rh 4d": {"electrons_per_atom": 8.4, "centre_eV": -2.77, "lower_mark_eV": -4.1, "upper_mark_eV": -1.4}, "Ga 4s": {"electrons_per_atom": 1.2, "centre_eV": -7.1, "lower_mark_eV": -8.2, "upper_mark_eV": -2.1}, "Ga 4p": {"electrons_per_atom": 2.4, "centre_eV": -3.25, "lower_mark_eV": -4.9, "upper_mark_eV": -0.5}}, "states_at_the_fermi_level_per_eV_per_atom": 0.52, "mean_states_per_eV_per_atom_in_ranges_from_the_fermi_level": {"−1.5 to 0 eV": 0.56, "−0.3 to 0 eV": 0.49, "0 to 0.3 eV": 0.59, "0 to 1.5 eV": 0.76}, "shares_at_the_fermi_level_percent": {"Sc 3d": 43, "Rh 4d": 24, "Ga 4p": 20, "Ga 4s": 2, "the rest": 13}, "states_at_the_fermi_level_per_eV_per_atom_of_its_element": {"Sc 3d": 0.55, "Rh 4d": 0.31, "Ga 4s": 0.04, "Ga 4p": 0.51}}, "ground_state": {"method": "r²SCAN", "program": "our DFT code", "energy_above_hull_meV_per_atom": 71, "magnetic_order": "none"}, "notes_on_the_results": {"notes": ["Within 1.5 eV of the Fermi level the density of states, per eV and atom and averaged over about 0.1 eV, is highest (1.01) at the upper end of that range. Within 1.5 eV of the Fermi level it is lowest (0.44) at −0.65 eV."]}, "run_times": {"this_property": ["Our DFT code, r²SCAN single point with density of states (5 atoms, 11×11×11 k-mesh, 20×20×20 k-mesh for the density of states): 22 s on 16 vCPUs (AMD EPYC)."]}}